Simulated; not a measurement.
{"series": "CH3CHC*, on the clean faces of conductors", "what_changes": "the face", "about": "These values are gathered from the members' own records, and the series may have further members that aren't given here. A pair of members is compared in the methods that have both. The methods disagree on it if two put it in opposite orders, each by more than any stated margin, and it's otherwise too close to tell if one is within that margin. Signs are counted likewise. A percentage is null where the mean size is within the margin. Agreement between methods doesn't show that they're right.", "quantities": [{"quantity": "the energy of 3 CH4(g) → CH3CHC* + 4 H2(g), in eV", "methods_and_checks": ["Plane-wave PAW DFT. rev-vdW-DF2 made the structures and vibrations, from starts that learned potentials proposed, and r²SCAN+rVV10, optB88-vdW and RPBE are single points on those structures. optB88-vdW is close kin to rev-vdW-DF2, so their agreement shows little, and RPBE has no dispersion, so it binds large fragments too weakly. A star marks what is adsorbed. Each fragment is alone in its cell on a clean face, where a film that grows is crowded and rough. Energies are electronic, with no zero-point energy unless they say so. Against 9 binding energies of H, O and small molecules on Ru, Rh and Ir, derived from measurements, the mean absolute error was 0.33 eV (29% of the mean size) in rev-vdW-DF2, 0.49 (43%) in r²SCAN+rVV10, 0.33 (29%) in optB88-vdW and 0.29 (25%) in RPBE. In rev-vdW-DF2, all of them were too strong. RPBE's error is mostly that of NH₃ and two alkanes, which it binds too weakly or not at all. In rev-vdW-DF2, 7 differences between them of over 0.2 eV (0.61 on average) were 25% off, and 100% had the right sign. So rev-vdW-DF2 missed our pass mark (0.2 eV and 25%, with differences under 50% off and 85% right in sign). Trends between faces are barely tested. No measured case had a halogen, a precursor or a large ligand, or was on Mo or a compound."], "members": [{"member": "Al₃Sc(111)", "rev-vdW-DF2": 2.68, "r²SCAN+rVV10": 3.01, "optB88-vdW": 2.57, "RPBE": 3.53}, {"member": "Al₃Ta(110)", "rev-vdW-DF2": 2.96, "r²SCAN+rVV10": 3.35, "optB88-vdW": 2.9, "RPBE": 3.83}, {"member": "Al₃Ti(110)", "rev-vdW-DF2": 2.85, "r²SCAN+rVV10": 3.25, "optB88-vdW": 2.76, "RPBE": 3.84}, {"member": "C49-TiSi₂(021)", "rev-vdW-DF2": 2.63, "r²SCAN+rVV10": 2.92, "optB88-vdW": 2.62, "RPBE": 3.56}, {"member": "C54-TiSi₂(111)", "rev-vdW-DF2": 2.77, "r²SCAN+rVV10": 3.16, "optB88-vdW": 2.74, "RPBE": 3.73}, {"member": "C54-TiSi₂(131)", "rev-vdW-DF2": 2.21, "r²SCAN+rVV10": 2.52, "optB88-vdW": 2.17, "RPBE": 3.17}, {"member": "Co(0001)", "rev-vdW-DF2": 2.45, "r²SCAN+rVV10": 3.01, "optB88-vdW": 2.47, "RPBE": 3.54}, {"member": "CoAl(110)", "rev-vdW-DF2": 2.2, "r²SCAN+rVV10": 2.37, "optB88-vdW": 2.26, "RPBE": 3.14}, {"member": "CsCl-type RuSi(110)", "rev-vdW-DF2": 2.66, "r²SCAN+rVV10": 2.98, "optB88-vdW": 2.67, "RPBE": 3.75}, {"member": "D0₂₃-ZrAl₃(110)", "rev-vdW-DF2": 2.79, "r²SCAN+rVV10": 3.2, "optB88-vdW": 2.72, "RPBE": 3.76}, {"member": "HfSi(210)", "rev-vdW-DF2": 2.51, "r²SCAN+rVV10": 2.85, "optB88-vdW": 2.47, "RPBE": 3.48}, {"member": "Ir(100)", "rev-vdW-DF2": 1.74, "r²SCAN+rVV10": 1.87, "optB88-vdW": 1.83, "RPBE": 2.77}, {"member": "Ir(111)", "rev-vdW-DF2": 1.74, "r²SCAN+rVV10": 1.87, "optB88-vdW": 1.82, "RPBE": 2.8}, {"member": "Ir(211)", "rev-vdW-DF2": 1.75, "r²SCAN+rVV10": 1.89, "optB88-vdW": 1.81, "RPBE": 2.7}, {"member": "IrSi(011)", "rev-vdW-DF2": 2.92, "r²SCAN+rVV10": 3.25, "optB88-vdW": 2.93, "RPBE": 3.79}, {"member": "Mo(110)", "note": "In DFT 1 of its 5 starts didn't stay whole, and the lowest of those became CH3CC* + H*, so this minimum may be a high and short-lived one, whose energy is no guide to how strongly the face binds it.", "rev-vdW-DF2": 1.76, "r²SCAN+rVV10": 1.96, "optB88-vdW": 1.8, "RPBE": 2.77}, {"member": "Mo(321)", "rev-vdW-DF2": 1.56, "r²SCAN+rVV10": 1.7, "optB88-vdW": 1.69, "RPBE": 2.81}, {"member": "Mo₃Si(110)", "rev-vdW-DF2": 2.59, "r²SCAN+rVV10": 3.01, "optB88-vdW": 2.58, "RPBE": 3.55}, {"member": "Mo₅Si₃(110)", "rev-vdW-DF2": 2.37, "r²SCAN+rVV10": 2.72, "optB88-vdW": 2.37, "RPBE": 3.39}, {"member": "Ni(111)", "rev-vdW-DF2": 2.43, "r²SCAN+rVV10": 2.79, "optB88-vdW": 2.43, "RPBE": 3.46}, {"member": "NiSi₂(111)", "rev-vdW-DF2": 3.29, "r²SCAN+rVV10": 3.7, "optB88-vdW": 3.23, "RPBE": 4.18}, {"member": "Ni₂Al₃(10-11)", "rev-vdW-DF2": 2.19, "r²SCAN+rVV10": 2.44, "optB88-vdW": 2.11, "RPBE": 3.03}, {"member": "Pt(111)", "rev-vdW-DF2": 1.97, "r²SCAN+rVV10": 2.01, "optB88-vdW": 2.04, "RPBE": 3.06}, {"member": "PtSi(011)", "note": "It moves an atom of the slab by 1.05 Å, so it doesn't simply lie on the face as that was cut.", "rev-vdW-DF2": 3.44, "r²SCAN+rVV10": 3.68, "optB88-vdW": 3.34, "RPBE": 4.02}, {"member": "Rh(100)", "rev-vdW-DF2": 1.84, "r²SCAN+rVV10": 1.98, "optB88-vdW": 1.91, "RPBE": 2.9}, {"member": "Rh(111)", "rev-vdW-DF2": 1.98, "r²SCAN+rVV10": 2.14, "optB88-vdW": 2.03, "RPBE": 3.04}, {"member": "Rh(211)", "rev-vdW-DF2": 1.91, "r²SCAN+rVV10": 2.02, "optB88-vdW": 1.99, "RPBE": 3.09}, {"member": "Ru(0001)", "rev-vdW-DF2": 1.75, "r²SCAN+rVV10": 1.93, "optB88-vdW": 1.8, "RPBE": 2.8}, {"member": "Ru(10-11)", "rev-vdW-DF2": 1.61, "r²SCAN+rVV10": 1.79, "optB88-vdW": 1.7, "RPBE": 2.7}, {"member": "Ru(10-15)", "rev-vdW-DF2": 1.63, "r²SCAN+rVV10": 1.77, "optB88-vdW": 1.78, "RPBE": 2.91}, {"member": "RuAl(100)", "rev-vdW-DF2": 3.5, "r²SCAN+rVV10": 3.93, "optB88-vdW": 3.47, "RPBE": 4.32}, {"member": "ScSi(010)", "rev-vdW-DF2": 2.87, "r²SCAN+rVV10": 3.21, "optB88-vdW": 2.79, "RPBE": 3.86}, {"member": "TaSi₂(10-12)", "rev-vdW-DF2": 2.24, "r²SCAN+rVV10": 2.57, "optB88-vdW": 2.24, "RPBE": 3.31}, {"member": "TiN(100)", "rev-vdW-DF2": 3.74, "r²SCAN+rVV10": 4.08, "optB88-vdW": 3.71, "RPBE": 4.69}, {"member": "TiSi(210)", "rev-vdW-DF2": 2.68, "r²SCAN+rVV10": 3.06, "optB88-vdW": 2.64, "RPBE": 3.66}, {"member": "Ti₅Si₃(0001)", "note": "It has no spin in r²SCAN+rVV10, which would make the slab a stronger magnet. Its energy includes rev-vdW-DF2's change with spin less the clean slab's, of -0.01 eV. It had the program's warning on its electronic state: unconfirmed state.", "rev-vdW-DF2": 1.66, "r²SCAN+rVV10": 1.96, "optB88-vdW": 1.71, "RPBE": 2.93}, {"member": "ZrSi₂(021)", "rev-vdW-DF2": 2.61, "r²SCAN+rVV10": 3.01, "optB88-vdW": 2.57, "RPBE": 3.6}, {"member": "hexagonal MoSi₂(10-11)", "rev-vdW-DF2": 2.43, "r²SCAN+rVV10": 2.74, "optB88-vdW": 2.41, "RPBE": 3.43}, {"member": "tetragonal MoSi₂(110)", "rev-vdW-DF2": 2.01, "r²SCAN+rVV10": 2.31, "optB88-vdW": 2.01, "RPBE": 3.0}, {"member": "tetragonal MoSi₂(112)", "note": "It moves distant atoms of the slab by up to 0.44 Å, so its energy may include a change of the face itself.", "rev-vdW-DF2": 2.54, "r²SCAN+rVV10": 2.85, "optB88-vdW": 2.52, "RPBE": 3.55}, {"member": "β-Mo₂N(001)", "rev-vdW-DF2": 1.73, "r²SCAN+rVV10": 2.01, "optB88-vdW": 1.77, "RPBE": 2.8}, {"member": "γ-TiAl(110)", "rev-vdW-DF2": 2.54, "r²SCAN+rVV10": 2.89, "optB88-vdW": 2.5, "RPBE": 3.51}, {"member": "δ-Ni₂Si(100)", "rev-vdW-DF2": 2.77, "r²SCAN+rVV10": 2.98, "optB88-vdW": 2.84, "RPBE": 3.72}, {"member": "ε-TaN(10-11)", "rev-vdW-DF2": 1.82, "r²SCAN+rVV10": 2.09, "optB88-vdW": 1.74, "RPBE": 2.7}, {"member": "η₂-CuAl(001)", "rev-vdW-DF2": 3.24, "r²SCAN+rVV10": 3.79, "optB88-vdW": 3.05, "RPBE": 3.89}, {"member": "θ-CuAl₂(001)", "rev-vdW-DF2": 2.75, "r²SCAN+rVV10": 3.02, "optB88-vdW": 2.64, "RPBE": 3.5}, {"member": "θ-CuAl₂(101)", "rev-vdW-DF2": 3.21, "r²SCAN+rVV10": 3.57, "optB88-vdW": 3.11, "RPBE": 4.03}], "agreement": {"margin": 0.05, "all methods but RPBE": {"on_each_member's_sign": {"agree": 47, "disagree": 0}, "on_each_pair's_order": {"agree": 941, "disagree": 26, "too_close_to_tell": 114}}, "all methods": {"on_each_member's_sign": {"agree": 47, "disagree": 0}, "on_each_pair's_order": {"agree": 912, "disagree": 52, "too_close_to_tell": 117}}, "r²SCAN+rVV10 against rev-vdW-DF2": {"on_each_member's_sign": {"agree": 47, "disagree": 0}, "on_each_pair's_order": {"agree": 968, "disagree": 11, "too_close_to_tell": 102}, "mean_difference": 0.291, "mean_absolute_difference_as_percent_of_the_mean_size": 12.1, "mean_absolute_difference_in_changes_between_members_as_percent_of_their_mean_size": 19.9}, "optB88-vdW against rev-vdW-DF2": {"on_each_member's_sign": {"agree": 47, "disagree": 0}, "on_each_pair's_order": {"agree": 985, "disagree": 6, "too_close_to_tell": 90}, "mean_difference": -0.00553, "mean_absolute_difference_as_percent_of_the_mean_size": 2.4, "mean_absolute_difference_in_changes_between_members_as_percent_of_their_mean_size": 12.5}, "RPBE against rev-vdW-DF2": {"on_each_member's_sign": {"agree": 47, "disagree": 0}, "on_each_pair's_order": {"agree": 943, "disagree": 30, "too_close_to_tell": 108}, "mean_difference": 0.98, "mean_absolute_difference_as_percent_of_the_mean_size": 40.6, "mean_absolute_difference_in_changes_between_members_as_percent_of_their_mean_size": 22.5}}}]}